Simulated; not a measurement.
{"material": "amorphous Al₆₇Si₂₈Ca₅ oxide", "family": "silicate glasses and oxynitrides", "design": {"base": "Al", "second": "Ca", "second_percent": 5, "third": "Si", "third_percent": 28, "fourth": null, "fourth_percent": 0, "nitrogen": 0}, "nominal_atomic_percent": {"Al": 25.62, "Ca": 1.91, "O": 61.76, "Si": 10.71}, "method": "The learned potential PET-MAD-S 1.6 cooled 6 melts of about 102 atoms (starting temperature 3800 to 4300 K) at 83 to 94 K/ps, with its pressure corrected to DFT's, to 45% of their starting temperature, and then to 300 K in a few ps. r²SCAN+rVV10 then relaxed each glass's atoms and volume at 0 K. Springs kept the hot anions from pairing. So fast a quench leaves more disorder than a real glass has, and the composition may really crystallise or unmix. VASP then calculated the cells in r²SCAN+rVV10 at one k-point, without spin. A cell counts as relaxed if no force is over 0.15 eV/Å. A learned potential proposes how the ions follow a strain or a field, and directions in which it slides are pinned. That can leave one cell's modulus a fifth too high. The moduli are Voigt's averages, an upper bound. Neighbours are counted within 1.32 times the cation's usual distance to its three nearest anions, and their means are over the cations. The mean bond length averages each kind of bond's median. The formation energy is from the elements' crystals and molecules, whose runs had their own cutoff and k-meshes, with no correction. The electrons' responses are plain r²SCAN's. The spectrum is of independent electrons on a finer mesh, with the empty bands raised by HSE06's shift. Tauc's line is fitted where α is 30,000 to 200,000 per cm, and no gap is given where it ends well below the cells' lowest transitions. The index is at 633 nm, from ε∞ in a finite field, with that spectrum's dispersion.", "check_against_measurements": {"summary": "Against measurements on dense films and bulk glasses of oxides and oxynitrides, this method's mean error, and its root-mean-square error in a change, were: density 1% low and 5% (45 cases); Young's modulus 18% low and 21% (29 cases); index 1% high and 3% (34 cases); dielectric constant κ 3% low and 37% (76 cases); Tauc gap 13% low and 23% (31 cases, and 1 with no value). Over amorphous materials of all sorts, they were 1% high and 2% for 50 bond lengths, and 1% high and 13% for 53 coordination numbers. No formation energy or thermal conductivity was compared.", "properties": {"density": {"bar": "met", "least_change_taken_as_resolved": "12%"}, "Young's modulus": {"bar": "missed, with an error in a change of 21% (23% among films), against a bar of 11% and 64% for predicting no change", "least_change_taken_as_resolved": "26%"}, "refractive index": {"bar": "missed, with an error in a change of 4.1% among films, against a bar of 3.5% and 19% for predicting no change", "least_change_taken_as_resolved": "7%"}, "dielectric constant κ": {"bar": "missed, with an error in a change of 37% (45% among films), against a bar of 15% and 90% for predicting no change", "least_change_taken_as_resolved": "57%"}, "Tauc gap": {"bar": "missed, with an error in a change of 23%, against a bar of 9% and 39% for predicting no change", "least_change_taken_as_resolved": "26%"}, "mean bond length": {"bar": "missed, with an error in a change of 2.7% among films, against a bar of 2% and 22% for predicting no change", "least_change_taken_as_resolved": "4%"}, "mean coordination number": {"bar": "missed, with an error in a change of 13% (15% among films), against a bar of 10% and 69% for predicting no change", "least_change_taken_as_resolved": "17%"}}}, "density_g_per_cm3": {"mean": 2.908, "standard_error": 0.034, "cells": 6}, "youngs_modulus_gpa": {"mean": 115.174, "standard_error": 4.859, "cells": 6}, "refractive_index": {"mean": 1.62, "standard_error": 0.009, "cells": 4}, "static_dielectric_constant": {"mean": 7.117, "standard_error": 0.306, "cells": 4}, "tauc_gap_ev": {"mean": 5.916, "standard_error": 0.057, "cells": 4}, "mean_coordination": {"mean": 4.459, "standard_error": 0.021, "cells": 6}, "mean_bond_length_angstrom": {"mean": 1.799, "standard_error": 0.004, "cells": 6}, "formation_energy_ev_per_atom": {"mean": -3.14, "standard_error": 0.003, "cells": 6}, "reuss_lower_bound_on_youngs_modulus_gpa": 91.22, "neighbours": {"Al": {"O": {"number": 4.526, "median_distance_angstrom": 1.805}}, "Ca": {"O": {"number": 6.0, "median_distance_angstrom": 2.369}}, "O": {"Al": {"number": 1.878, "median_distance_angstrom": 1.805}, "Ca": {"number": 0.191, "median_distance_angstrom": 2.369}, "Si": {"number": 0.694, "median_distance_angstrom": 1.625}}, "Si": {"O": {"number": 4.015, "median_distance_angstrom": 1.625}}}, "spectrum": {"note": "Near and below the gap it includes the defect states that so fast a quench leaves.", "photon_energy_ev": [4.9, 5.4, 5.9, 6.4, 6.9, 7.4, 7.9, 8.4, 8.9], "epsilon_2": [0.0, 0.002, 0.014, 0.063, 0.174, 0.324, 0.5, 0.717, 0.938]}, "notes_on_the_results": {"remarks": ["HSE06's highest filled and lowest empty levels at Γ, which may be a defect's, lie 5.55, 5.38, 5.36, 5.81 eV apart in the cells. It puts the six levels on each side of the gap 1.17 eV further apart, on average, than r²SCAN does.", "Tauc's line is fitted to the cells' mean r²SCAN spectrum of independent electrons, raised by that much, where α is 30,000 to 200,000 cm⁻¹. α first reaches 10,000 cm⁻¹ at 6.35 eV and 100,000 cm⁻¹ at 7.85 eV.", "The cells' own indices are 1.622, 1.634, 1.595, 1.628, and those cells' mean density is 2.882 g/cm³."]}, "run_times": ["melt and quench on the learned potential PET-MAD-S 1.6 (with VASP's single points, to correct its pressure), 6 runs (99 to 102 atoms): 7,522 to 7,965 s each on 4 vCPUs (AMD EPYC).", "r²SCAN+rVV10 relaxation in VASP, 6 runs (99 to 102 atoms): 254 to 448 s each on 16 vCPUs (AMD EPYC, Intel Xeon).", "r²SCAN response to a field in VASP, 4 runs (102 atoms): 519 to 1,232 s each on 16 vCPUs (AMD EPYC, Intel Xeon).", "r²SCAN+rVV10 force constants in VASP, 4 runs (102 atoms): 653 to 787 s each on 16 vCPUs (AMD EPYC).", "r²SCAN+rVV10 elastic constants in VASP, 6 runs (99 to 102 atoms): 827 to 1,091 s each on 16 vCPUs (AMD EPYC, Intel Xeon).", "HSE06 levels in VASP, 4 runs (102 atoms): 127 to 147 s each on 16 vCPUs (AMD EPYC, Intel Xeon).", "r²SCAN optical spectrum in VASP, 4 runs (102 atoms): 484 to 588 s each on 16 vCPUs (AMD EPYC, Intel Xeon)."]}